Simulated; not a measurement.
{"formula": "Cd5Te4S", "space_group": "R3m", "property": "lattice thermal conductivity", "of": {"temperature_K": 300}, "method": {"name": "the phonons' Boltzmann equation with three-phonon, four-phonon and isotope scattering, and wave-like tunnelling between branches, on forces from r²SCAN+rVV10", "program": "The DFT code, phono3py 4.13 and FourPhonon 1.3, with our own scripts for the force constants", "known_error": "In our test of r²SCAN near 300 K on 44 crystals that are bonded in three dimensions, it lay typically 13% above single crystals' measured values and 50% above polycrystals', and one in ten was off by a factor of 2."}, "notes": ["Te and S are ordered here on sites with like surroundings, over which a real sample may mix them at random. The conductivity is the ordered model's. Scattering by disorder is left out, so the disordered alloy's may be several times lower, above all where it mixes unlike masses.", "The conductivity is a mean over directions, for the perfect lattice as it is at 0 K, whether or not that survives to this temperature.", "The force constants were fitted to the forces in 142 randomly displaced supercells, with Born charges found by perturbation theory with r²SCAN.", "The strongest bonds set the cubic forces' share, which says little of a loosely held atom.", "The carriers' medians are weighted by the heat that each mode carries, and that of the free path needn't be the product of the other two. These medians follow whichever modes still carry the heat, so more scattering can raise them.", "Branches are counted from the lowest at each wavevector.", "The phonons' mesh has 867 wavevectors, and a listed mode's share of the heat is that of all its equivalent wavevectors together. The modes nearest Γ also stand for the longer waves that the mesh misses, so their shares, and those of the lowest frequencies, depend on the mesh. The four-phonon rates are sampled at random, so the lifetime and share of a mode that is scattered mostly that way can be far off.", "Tunnelling between branches is in the conductivity, and is left out of the shares of the heat and of the medians.", "The grains' walls are taken to scatter every phonon. The values by axis within one grain have the bulk crystal's tunnelling.", "An element's sites are numbered in the order in which the structure lists them.", "Wavevectors q are in the reciprocal axes of the conventional cell.", "The values leave out spin–orbit coupling.", "The remaining notes are on the crystal's structure and ground state.", "Without spin–orbit coupling, a narrow gap in r²SCAN+rVV10 of a compound of Sb, Te, Hg or Tl can be too wide as well as too narrow.", "With spin–orbit coupling a gap in r²SCAN+rVV10 is usually too narrow, so it needn't be nearer the real one than the gap without."], "structure": {"cell": {"a": 4.513, "c": 55.361}, "sites": [["Cd", "3a", 0, 0, 0], ["Cd", "3a", 0, 0, 0.1949], ["Cd", "3a", 0, 0, 0.3898], ["Cd", "3a", 0, 0, 0.5974], ["Cd", "3a", 0, 0, 0.7923], ["Te", "3a", 0, 0, 0.1441], ["Te", "3a", 0, 0, 0.5466], ["Te", "3a", 0, 0, 0.7416], ["Te", "3a", 0, 0, 0.949], ["S", "3a", 0, 0, 0.3441]], "relaxed_in": "r²SCAN+rVV10", "starting_structure": "a calculated one from the Materials Project"}, "values": {"conductivity_W_per_m_K": 3.1, "conductivity_by_axis_W_per_m_K": {"a": 3.2, "b": 3.2, "c": 2.9}, "isotopically_pure_conductivity_W_per_m_K": 3.1, "conductivity_in_100_nm_grains_W_per_m_K": 1.7, "conductivity_by_axis_within_one_100_nm_grain_W_per_m_K": {"a": 1.8, "b": 1.8, "c": 1.4}, "frequency_below_which_heat_is_carried_in_100_nm_grains_cm-1": {"50%": 31, "90%": 84}, "percent_of_heat_by_the_lowest_three_branches_in_100_nm_grains": 41, "lattice_thermal_diffusivity_mm2_per_s": 2.5, "isochoric_heat_capacity_MJ_per_m3_K": 1.23, "heat_carriers": {"median_free_path_nm": 100, "median_speed_km_per_s": 1.6, "median_lifetime_ps": 57, "percent_of_heat_capacity_that_carries_half_the_heat": 0.78}, "frequency_below_which_heat_is_carried_cm-1": {"50%": 22, "90%": 54}, "percent_of_heat_by_frequency_cm-1": {"0 to 10": 12, "10 to 20": 31, "20 to 30": 26, "30 to 40": 12, "40 to 50": 8, "50 to 60": 3, "60 to 70": 1, "70 to 80": 1, "80 to 90": 2, "over 90": 4}, "percent_of_heat_by_branch": {"1": 20, "2": 24, "3": 15, "4": 4, "5": 4, "6": 7, "7 to 30": 27}, "modes_that_carry_the_most_heat": [{"branch": 3, "at": "q = (1/17, 0, 0)", "equivalent_wavevectors": 6, "frequency_cm-1": 18, "speed_km_per_s": 3.5, "lifetime_ps": 140, "percent_of_heat": 8.0}, {"branch": 2, "at": "q = (1/17, 0, 0)", "equivalent_wavevectors": 6, "frequency_cm-1": 8, "speed_km_per_s": 1.6, "lifetime_ps": 340, "percent_of_heat": 4.3}, {"branch": 1, "at": "q = (1/17, 0, 0)", "equivalent_wavevectors": 6, "frequency_cm-1": 7, "speed_km_per_s": 1.6, "lifetime_ps": 340, "percent_of_heat": 4.1}, {"branch": 6, "at": "q = (1/17, 0, 1)", "equivalent_wavevectors": 6, "frequency_cm-1": 25, "speed_km_per_s": 3.1, "lifetime_ps": 56, "percent_of_heat": 2.7}, {"branch": 2, "at": "q = (1/17, 1/17, 1)", "equivalent_wavevectors": 12, "frequency_cm-1": 17, "speed_km_per_s": 1.8, "lifetime_ps": 94, "percent_of_heat": 2.4}, {"branch": 2, "at": "q = (0, 1/17, 1)", "equivalent_wavevectors": 6, "frequency_cm-1": 16, "speed_km_per_s": 2.0, "lifetime_ps": 120, "percent_of_heat": 2.4}, {"branch": 1, "at": "q = (1/17, 1/17, 1)", "equivalent_wavevectors": 12, "frequency_cm-1": 16, "speed_km_per_s": 1.7, "lifetime_ps": 95, "percent_of_heat": 2.0}, {"branch": 2, "at": "q = (1/17, 0, 1)", "equivalent_wavevectors": 6, "frequency_cm-1": 13, "speed_km_per_s": 1.5, "lifetime_ps": 160, "percent_of_heat": 1.9}], "heat_capacity_weighted_anharmonic_linewidth_percent_of_frequency": 3.1, "cubic_forces_at_classical_thermal_displacements_percent_of_harmonic": 25, "four_phonon_percent_of_heat_carrying_phonons_scattering": 35, "tunnelling_percent_of_conductivity": 4}, "ground_state": {"method": "r²SCAN+rVV10", "program": "dft", "energy_above_hull_meV_per_atom": 31, "magnetic_order": "none"}, "notes_on_the_results": {"notes": ["The conductivity would be 72% higher without four-phonon scattering, and 1% lower in the relaxation-time approximation. The rise without four-phonon scattering is more than those collisions' share suggests, partly since it rests on modes with little other scattering, which are sampled coarsely.", "Our own correction for the longest sound waves, which phono3py's mesh samples poorly, gives 13% of the conductivity.", "Tunnelling isn't calculated again for the mean values without four-phonon scattering, with one isotope of each element and in grains, but is held at 0.11 W/(m K).", "By the fitted force constants, the lowest optical mode at Γ is 20 cm⁻¹, moving the atoms mostly perpendicular to c, with 52% of its kinetic energy on Cd (20% on Cd3 and 16% on Cd2) and 47% on Te (20% on Te3 and 16% on Te2); and the lowest mode of the waves that double the cell, at q = (0, 0, 3/2), is 12 cm⁻¹, moving the atoms mostly perpendicular to c, with 52% of its kinetic energy on Te (22% on Te1 and 18% on Te2) and 48% on Cd (20% on Cd5 and 17% on Cd2). Under 40 cm⁻¹ the fit can be off by tens of cm⁻¹, and can hide a weak instability.", "A separate calculation of its harmonic spectrum, by frozen waves, found no imaginary mode at its own wavevectors."]}, "run_times": {"this_property": ["Drawing of randomly displaced supercells: 2 s on 4 vCPUs (AMD EPYC).", "r²SCAN+rVV10 single point, 102 runs: from 15 s (40 atoms, 4 k-points) to 2.5 min (50 atoms, 20 k-points) on 4 vCPUs, summing to 74 min.", "r²SCAN+rVV10 single point, 3 runs: from 3 s (40 atoms, 12 k-points) to 4 s (50 atoms, 20 k-points) on one H100 GPU, summing to 11 s.", "r²SCAN+rVV10 single point, 41 runs: from 8 s (40 atoms, 4 k-points) to 34 s (40 atoms, 12 k-points) on 16 vCPUs, summing to 9.8 min.", "r²SCAN DFPT permittivity and Born charges with their ground state (10 atoms, 128 k-points, further k-points of its own for the field's response): 8.9 min on 4 vCPUs (Intel Xeon 6975P-C).", "phono3py and FourPhonon, phonon Boltzmann transport with three-phonon scattering and randomly sampled four-phonon processes, after a fit of force constants to given forces (10 atoms, 867 three-phonon q-points): 3.7 min on 16 vCPUs (AMD EPYC).", "Together these used 9.2 vCPU-hours and 11 s of an H100."]}}